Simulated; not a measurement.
{"material": "amorphous In₁₁Sn₇Se₈₂", "nominal_atomic_percent": {"In": 11.0, "Se": 82.0, "Sn": 7.0}, "how_its_cells_were_made": "A learned potential (a NEP) cooled 6 melts of about 100 atoms (starting temperature 1200 K) at 0.7 K/ps, under 0.3 GPa, and another, PET-MAD, annealed them. VASP, in r²SCAN+rVV10 without spin, then relaxed each glass's atoms and volume at 0 K. The melts were cooled under a load, which was chosen to bring six trial glasses near their measured densities. So fast a quench leaves more disorder than a real glass has, and the composition may really crystallise or unmix.", "cells": 6, "density": {"method": "The volume that VASP's r²SCAN+rVV10 gave after the learned potential's quench.", "known_error": "It was about 4% under the measured density in 32 chalcogenide glasses and films.", "g_per_cm3": 4.8}, "thermal_conductivity": {"method": "Calculated by the harmonic theory of Allen and Feldman, in r²SCAN+rVV10 without spin, by our plane-wave PAW DFT code. That relaxed each cell's atoms again at its volume, to 0.003 eV/Å, and found its force constants by perturbation theory, at 300 eV and Γ. They were interpolated to 4×4×4 wavevectors, with the long-ranged forces of the Born charges. Those forces are left out in cells 1, 3, 4, 5 and 6, where the filled and empty levels at that k-point, which may be a defect's, lie within 0.5 eV, and the levels there are smeared by 0.05 eV. A mode's diffusivity sums its couplings to the others by the heat flux, and we gave that sum's delta function a Gaussian's standard deviation of 0.33 to 0.36 meV, which is four spacings of the lower half of the modes. The modes have Bose–Einstein statistics, and the structure is frozen at every temperature. Anharmonicity, the long free paths of sound waves, any electrons' heat and a film's interfaces are left out.", "known_error": "It usually reads low, and it failed its check on changes. For about 35 chalcogenide glasses and films at room temperature, it gave a median of about 0.75 of the measured value, and 0.6 to 1.15 for eight in ten. Most bulk selenides read about 0.7, as did Ge₂Sb₂Te₅, the best-measured film, while one laboratory's films and two Te-rich glasses mostly read high. It followed the changes among bulk Ge–Ga–Se glasses, but among like tellurides it did worse than assuming none. Other temperatures are unchecked, and many such glasses soften or crystallise below 600 K.", "numerical_tests": "In tests on about ten chalcogenide cells, another k-point moved the value at 300 K by up to 4%, and the recommended 500 eV by about 1% at most. Leaving out the Born charges' forces lowered it by 2 to 6%. VASP's force constants, with our own sum, gave 7% more in one cell. Twice the atoms moved GeSe₂'s by −1 ± 3%.", "at_300_k_w_per_m_k": 0.142, "its_standard_error_over_the_cells": 0.003, "by_cell_at_300_k_w_per_m_k": {"1": 0.151, "2": 0.142, "3": 0.141, "4": 0.147, "5": 0.139, "6": 0.129}, "thermal_diffusivity_at_300_k_mm2_per_s": 0.106, "by_temperature_w_per_m_k": {"100 K": 0.131, "150 K": 0.137, "200 K": 0.14, "250 K": 0.141, "300 K": 0.142, "400 K": 0.142, "500 K": 0.143, "600 K": 0.143}}, "minimum_thermal_conductivity": {"method": "Cahill and Pohl's formula, for comparison, with the speeds of sound from Voigt's averages of VASP's r²SCAN+rVV10 elastic constants. For those a learned potential proposed how the ions follow a strain.", "known_error": "It reads high. For about 35 chalcogenides, the value at 300 K was a median 1.3 times the measured one, and 1.1 to 2.1 for eight in ten. Such cells' Young's moduli average about 14% under the measured ones, so the speeds are probably a little low.", "longitudinal_and_transverse_speeds_km_per_s": [2.33, 1.25], "at_300_k_w_per_m_k": 0.28, "at_high_temperature_w_per_m_k": 0.28}, "thermodynamics": {"method": "Our harmonic sums over the same r²SCAN+rVV10 modes of our DFT code, at constant volume.", "known_error": "They weren't checked against measurements. They leave out anharmonicity, expansion, the glass transition and the configurational entropy.", "heat_capacity_j_per_g_k": {"100 K": 0.215, "150 K": 0.25, "200 K": 0.266, "250 K": 0.274, "300 K": 0.279, "400 K": 0.284, "500 K": 0.287, "600 K": 0.288}, "vibrational_entropy_at_300_k_j_per_k_and_mole_of_atoms": 43.9, "zero_point_energy_mev_per_atom": 23.7}, "vibrations": {"method": "Our sums over the same harmonic r²SCAN+rVV10 modes and Allen–Feldman diffusivities of our DFT code, with the cells pooled. A participation ratio is 1 where all atoms share a mode's energy equally.", "known_error": "They weren't checked against measurements. In four cells of various glasses, VASP's wavenumbers agreed within about 5 cm⁻¹ (root mean square). So small a cell describes the lowest band poorly, and overstates a localised mode's participation ratio.", "columns": ["per cent of the modes", "their mean diffusivity in mm²/s", "per cent of the conductivity at 300 K", "their mean participation ratio at Γ", "per cent of the infrared intensity at Γ, by the Born charges of cell 2"], "by_wavenumber_per_cm": {"0 to 20": [2.6, 0.442, 11.5, 0.35, 0.2], "20 to 40": [10.3, 0.257, 26.1, 0.48, 1.7], "40 to 60": [13.2, 0.186, 24.0, 0.47, 3.8], "60 to 80": [11.8, 0.139, 16.0, 0.45, 5.4], "80 to 100": [10.1, 0.101, 9.9, 0.38, 6.5], "100 to 120": [7.2, 0.058, 4.0, 0.26, 8.6], "120 to 140": [4.9, 0.033, 1.5, 0.16, 6.2], "140 to 160": [4.2, 0.02, 0.8, 0.13, 5.5], "160 to 180": [5.7, 0.03, 1.6, 0.16, 9.7], "180 to 200": [5.0, 0.024, 1.1, 0.14, 14.6], "200 to 220": [6.4, 0.024, 1.4, 0.16, 13.8], "220 to 240": [5.9, 0.02, 1.1, 0.13, 12.3], "240 to 260": [6.6, 0.014, 0.8, 0.1, 7.9], "260 to 280": [5.1, 0.007, 0.3, 0.06, 2.9], "280 to 300": [1.2, 0.001, 0.0, 0.03, 0.9], "320 to 340": [0.1, 0.0, 0.0, 0.02, 0.0]}}, "run_times": ["r²SCAN+rVV10 relaxation, perturbation theory and Allen–Feldman sums in our DFT code, 5 runs (97 to 104 atoms): 1,070 to 1,153 s each on 16 vCPUs (AMD EPYC).", "r²SCAN+rVV10 relaxation, perturbation theory with a field and Allen–Feldman sums in our DFT code (97 atoms): 1,034 s on 16 vCPUs (AMD EPYC)."]}